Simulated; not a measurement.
{"formula": "ScB2", "space_group": "P6/mmm", "property": "formation and cohesive energy", "units": {"formation energy": "eV per atom", "cohesive energy": "eV per atom"}, "notes": ["The measured volume is a single paper's, mostly at room temperature, and other papers' can differ from it by 1 or 2%.", "These energies are for 0 K, without zero-point motion, and without spin–orbit coupling unless their method names it.", "The starting structure is a measured one from the Crystallography Open Database, with 3 atoms in the primitive cell.", "A method without structure_from relaxed the crystal itself. Its time sums all of its runs on this crystal, with any search of magnetic orders. A method with structure_from starts from that ground state, whose runs its time leaves out, and so does one with relaxed_again_from, which then relaxes the crystal by its own method. Runs on elements and free atoms, which many crystals share, are mostly left out too. Machines differ, so like runs' times can differ severalfold. K-points are counted before symmetry."], "calculated": {"learned potentials": [{"method": "MACE-MPA-0 (a learned potential that was trained on PBE), at its own relaxed structure and not DFT's", "program": "UPET 0.3.1; MACE 0.3.16; ASE 3.30", "values": {"formation energy": -0.859}, "vCPU_hours": 0.19, "longest_run": "The learned potentials MACE-MPA-0, PET-MAD, PET-OMat and PET-OMATPES, relaxation in each (20 atoms): 46 s on 4 vCPUs (AMD EPYC)", "time_is_shared_with": ["PET-MAD", "PET-OMATPES", "PET-OMat"]}, {"method": "PET-MAD (a learned potential that was trained on r²SCAN), at its own relaxed structure and not DFT's", "program": "UPET 0.3.1; MACE 0.3.16; ASE 3.30", "values": {"formation energy": -0.934}, "vCPU_hours": 0.19, "longest_run": "The learned potentials MACE-MPA-0, PET-MAD, PET-OMat and PET-OMATPES, relaxation in each (20 atoms): 46 s on 4 vCPUs (AMD EPYC)", "time_is_shared_with": ["PET-OMATPES", "PET-OMat", "MACE-MPA-0"]}, {"method": "PET-OMat (a learned potential that was trained on PBE), at its own relaxed structure and not DFT's", "program": "UPET 0.3.1; MACE 0.3.16; ASE 3.30", "values": {"formation energy": -0.83}, "vCPU_hours": 0.19, "longest_run": "The learned potentials MACE-MPA-0, PET-MAD, PET-OMat and PET-OMATPES, relaxation in each (20 atoms): 46 s on 4 vCPUs (AMD EPYC)", "time_is_shared_with": ["PET-MAD", "PET-OMATPES", "MACE-MPA-0"]}, {"method": "PET-OMATPES (a learned potential that was trained on r²SCAN), at its own relaxed structure and not DFT's", "program": "UPET 0.3.1; MACE 0.3.16; ASE 3.30", "values": {"formation energy": -0.895}, "vCPU_hours": 0.19, "longest_run": "The learned potentials MACE-MPA-0, PET-MAD, PET-OMat and PET-OMATPES, relaxation in each (20 atoms): 46 s on 4 vCPUs (AMD EPYC)", "time_is_shared_with": ["PET-MAD", "PET-OMat", "MACE-MPA-0"]}], "the local density approximation": [{"method": "LDA", "program": "our DFT code", "notes": ["Its PAW files were made for PBE, and in tests two programs' LDA formation energies typically differed by 0.01 eV per atom, and by 0.02 in oxides."], "values": {"formation energy": -0.919}, "volume_above_measured_percent": -5.0, "vCPU_hours": 0.022, "longest_run": "Our DFT code, LDA relaxation (3 atoms, 8,379 k-points, 5 steps): 9 s on 4 vCPUs (AMD EPYC)"}], "GGAs": [{"method": "AM05", "program": "VASP 6.6.1", "values": {"formation energy": -0.88}, "volume_above_measured_percent": -2.7}, {"method": "BLYP", "program": "our DFT code", "values": {"formation energy": -0.811}, "volume_above_measured_percent": 2.0, "vCPU_hours": 0.029, "longest_run": "Our DFT code, BLYP relaxation (3 atoms, 1,584 k-points, 5 steps): 9 s on 4 vCPUs (Intel Xeon)"}, {"method": "PBE", "program": "VASP 6.6.1", "values": {"formation energy": -0.843}, "volume_above_measured_percent": -0.4}, {"method": "PBE", "program": "our DFT code", "values": {"formation energy": -0.843}, "volume_above_measured_percent": -0.4, "vCPU_hours": 0.031, "longest_run": "Our DFT code, PBE relaxation (3 atoms, 8,379 k-points, 5 steps): 16 s on 4 vCPUs (Intel Xeon)"}, {"method": "PBEsol", "program": "our DFT code", "values": {"formation energy": -0.894}, "volume_above_measured_percent": -2.5, "vCPU_hours": 0.03, "longest_run": "Our DFT code, PBEsol relaxation (3 atoms, 1,584 k-points, 6 steps): 10 s on 4 vCPUs (Intel Xeon)"}, {"method": "PBEsol", "program": "VASP 6.6.1", "values": {"formation energy": -0.894}, "volume_above_measured_percent": -2.5}, {"method": "revPBE", "program": "our DFT code", "values": {"formation energy": -0.822}, "volume_above_measured_percent": 1.2, "vCPU_hours": 0.022, "longest_run": "Our DFT code, revPBE relaxation (3 atoms, 8,379 k-points, 5 steps): 9 s on 4 vCPUs (AMD EPYC)", "notes_on_the_results": {"notes": ["Its formation energy is from hcp Sc (space group P6_3/mmc, ferromagnetic in revPBE, unlike the real metal) and α-rhombohedral B (space group R-3m)."]}}, {"method": "RPBE", "program": "our DFT code", "values": {"formation energy": -0.813}, "volume_above_measured_percent": 1.7, "vCPU_hours": 0.026, "longest_run": "Our DFT code, RPBE relaxation (3 atoms, 8,379 k-points, 5 steps): 10 s on 4 vCPUs (AMD EPYC)", "notes_on_the_results": {"notes": ["Its formation energy is from hcp Sc (space group P6_3/mmc, ferromagnetic in RPBE, unlike the real metal) and α-rhombohedral B (space group R-3m)."]}}], "GGAs with dispersion forces": [{"method": "BEEF-vdW", "program": "VASP 6.6.1", "values": {"formation energy": -0.847}, "volume_above_measured_percent": -0.7, "notes_on_the_results": {"notes": ["Its formation energy is from hcp Sc (space group P6_3/mmc, ferromagnetic in BEEF-vdW, unlike the real metal) and α-rhombohedral B (space group R-3m)."]}}, {"method": "optB86b-vdW", "program": "VASP 6.6.1", "values": {"formation energy": -0.905}, "volume_above_measured_percent": -1.1}, {"method": "optB88-vdW", "program": "VASP 6.6.1", "values": {"formation energy": -0.892}, "volume_above_measured_percent": -0.5}, {"method": "PBE+D3", "program": "our DFT code", "values": {"formation energy": -0.919}, "volume_above_measured_percent": -3.3, "vCPU_hours": 0.031, "longest_run": "Our DFT code, PBE+D3 relaxation (3 atoms, 8,379 k-points, 5 steps): 14 s on 4 vCPUs (Intel Xeon)"}, {"method": "rev-vdW-DF2", "program": "VASP 6.6.1", "values": {"formation energy": -0.892}, "volume_above_measured_percent": -1.3}, {"method": "revPBE+D3", "program": "our DFT code", "values": {"formation energy": -0.967}, "volume_above_measured_percent": -4.5, "vCPU_hours": 0.032, "longest_run": "Our DFT code, revPBE+D3 relaxation (3 atoms, 8,379 k-points, 5 steps): 9 s on 4 vCPUs (AMD EPYC)"}, {"method": "rVV10", "program": "VASP 6.6.1", "values": {"formation energy": -0.801}, "volume_above_measured_percent": 0.0}, {"method": "vdW-DF-cx", "program": "VASP 6.6.1", "values": {"formation energy": -0.921}, "volume_above_measured_percent": -1.4}, {"method": "vdW-DF2", "program": "VASP 6.6.1", "values": {"formation energy": -0.76}, "volume_above_measured_percent": 2.4}, {"method": "vdW-DF3-opt2", "program": "VASP 6.6.1", "values": {"formation energy": -0.896}, "volume_above_measured_percent": -1.7}, {"method": "BEEF-vdW, with its ensemble's spread", "program": "VASP 6.6.1", "relaxed_again_from": "r²SCAN", "uncertainty_of_the_calculation": {"formation energy": 0.08}, "values": {"formation energy": -0.847}}], "meta-GGAs": [{"method": "LAK", "program": "VASP 6.6.1", "values": {"formation energy": -0.857}, "volume_above_measured_percent": 0.6, "notes_on_the_results": {"notes": ["Its formation energy is from hcp Sc (space group P6_3/mmc, ferromagnetic in LAK, unlike the real metal) and α-rhombohedral B (space group R-3m)."]}}, {"method": "MS2", "program": "VASP 6.6.1", "values": {"formation energy": -0.856}, "volume_above_measured_percent": -1.3, "notes_on_the_results": {"notes": ["Its formation energy is from hcp Sc (space group P6_3/mmc, ferromagnetic in MS2, unlike the real metal) and α-rhombohedral B (space group R-3m)."]}}, {"method": "revTPSS", "program": "VASP 6.6.1", "notes": ["In our tests this functional took one or more elements, which it isn't run on, to energies that seem too low by over 0.1 eV per atom. A compound could do the same."], "values": {"formation energy": -0.907}, "volume_above_measured_percent": -1.9}, {"method": "r²SCAN", "program": "our DFT code", "values": {"formation energy": -0.903, "cohesive energy": 6.37}, "volume_above_measured_percent": -0.3, "vCPU_hours": 0.048, "longest_run": "Our DFT code, r²SCAN relaxation (3 atoms, 8,379 k-points, 5 steps): 18 s on 4 vCPUs (AMD EPYC)", "notes_on_the_results": {"notes": ["Its formation energy is from hcp Sc (space group P6_3/mmc, ferromagnetic in r²SCAN, unlike the real metal; the moments lower it by about 40 meV per atom) and α-rhombohedral B (space group R-3m)."]}}, {"method": "r²SCAN", "program": "VASP 6.6.1", "values": {"formation energy": -0.908, "cohesive energy": 6.36}, "volume_above_measured_percent": -0.4, "notes_on_the_results": {"notes": ["Its formation energy is from hcp Sc (space group P6_3/mmc, ferromagnetic in r²SCAN, unlike the real metal; the moments lower it by about 40 meV per atom) and α-rhombohedral B (space group R-3m)."]}}, {"method": "r²SCAN", "program": "ABINIT 10.8.3", "values": {"formation energy": -0.902}, "volume_above_measured_percent": -0.1, "notes_on_the_results": {"notes": ["Its formation energy is from hcp Sc (space group P6_3/mmc, ferromagnetic in r²SCAN, unlike the real metal; the moments lower it by about 40 meV per atom) and α-rhombohedral B (space group R-3m)."]}}, {"method": "r²SCAN+D3", "program": "our DFT code", "values": {"formation energy": -0.938}, "volume_above_measured_percent": -1.6, "vCPU_hours": 0.034, "longest_run": "Our DFT code, r²SCAN+D3 relaxation (3 atoms, 8,379 k-points, 5 steps): 12 s on 4 vCPUs (AMD EPYC)", "notes_on_the_results": {"notes": ["Its formation energy is from hcp Sc (space group P6_3/mmc, ferromagnetic in r²SCAN+D3, unlike the real metal; the moments lower it by about 40 meV per atom) and α-rhombohedral B (space group R-3m)."]}}, {"method": "r²SCAN+D4", "program": "our DFT code", "values": {"formation energy": -0.945}, "volume_above_measured_percent": -1.4, "vCPU_hours": 0.031, "longest_run": "Our DFT code, r²SCAN+D4 relaxation (3 atoms, 8,379 k-points, 5 steps): 11 s on 4 vCPUs (AMD EPYC)", "notes_on_the_results": {"notes": ["Its formation energy is from hcp Sc (space group P6_3/mmc, ferromagnetic in r²SCAN+D4, unlike the real metal; the moments lower it by about 40 meV per atom) and α-rhombohedral B (space group R-3m)."]}}, {"method": "r²SCAN+rVV10", "program": "our DFT code", "values": {"formation energy": -0.922, "cohesive energy": 6.53}, "volume_above_measured_percent": -0.7, "vCPU_hours": 0.076, "longest_run": "Our DFT code, r²SCAN+rVV10 relaxation (3 atoms, 1,584 k-points, 6 steps): 11 s on 4 vCPUs (Intel Xeon)", "notes_on_the_results": {"notes": ["Its formation energy is from hcp Sc (space group P6_3/mmc, ferromagnetic in r²SCAN+rVV10, unlike the real metal; the moments lower it by about 40 meV per atom) and α-rhombohedral B (space group R-3m)."]}}, {"method": "SCAN", "program": "VASP 6.6.1", "values": {"formation energy": -0.881}, "volume_above_measured_percent": -1.0, "notes_on_the_results": {"notes": ["Its formation energy is from hcp Sc (space group P6_3/mmc, ferromagnetic in SCAN, unlike the real metal) and α-rhombohedral B (space group R-3m)."]}}], "hybrid functionals": [{"method": "B3LYP", "program": "our DFT code", "values": {"formation energy": -0.865}, "volume_above_measured_percent": 0.4, "vCPU_hours": 0.52, "longest_run": "Our DFT code, B3LYP relaxation (3 atoms, 900 k-points, 5 steps): 1.8 min on 16 vCPUs (AMD EPYC)", "notes_on_the_results": {"notes": ["Its formation energy is from hcp Sc (space group P6_3/mmc, ferromagnetic in the lowest state that our search found in B3LYP, unlike the real metal) and α-rhombohedral B (space group R-3m)."]}}, {"method": "HSE06", "program": "our DFT code", "values": {"formation energy": -0.894}, "volume_above_measured_percent": -1.1, "vCPU_hours": 0.48, "longest_run": "Our DFT code, HSE06 relaxation (3 atoms, 900 k-points, 5 steps): 96 s on 16 vCPUs (AMD EPYC)", "notes_on_the_results": {"notes": ["Its formation energy is from hcp Sc (space group P6_3/mmc, ferromagnetic in the lowest state that our search found in HSE06, unlike the real metal; the moments lower it by about 60 meV per atom) and α-rhombohedral B (space group R-3m)."]}}, {"method": "HSE06", "program": "VASP 6.6.1", "values": {"formation energy": -0.89}, "volume_above_measured_percent": -1.3, "notes_on_the_results": {"notes": ["Its formation energy is from hcp Sc (space group P6_3/mmc, ferromagnetic in the lowest state that our search found in HSE06, unlike the real metal; the moments lower it by about 60 meV per atom) and α-rhombohedral B (space group R-3m)."]}}, {"method": "HSE06+D3", "program": "our DFT code", "values": {"formation energy": -0.996}, "volume_above_measured_percent": -4.4, "vCPU_hours": 0.32, "longest_run": "Our DFT code, HSE06+D3 relaxation (3 atoms, 900 k-points, 5 steps): 55 s on 16 vCPUs (AMD EPYC)", "notes_on_the_results": {"notes": ["Its formation energy is from hcp Sc (space group P6_3/mmc, ferromagnetic in the lowest state that our search found in HSE06+D3, unlike the real metal; the moments lower it by about 60 meV per atom) and α-rhombohedral B (space group R-3m)."]}}, {"method": "HSEsol", "program": "our DFT code", "values": {"formation energy": -0.933}, "volume_above_measured_percent": -2.6, "vCPU_hours": 0.28, "longest_run": "Our DFT code, HSEsol relaxation (3 atoms, 900 k-points, 5 steps): 52 s on 16 vCPUs (AMD EPYC)", "notes_on_the_results": {"notes": ["Its formation energy is from hcp Sc (space group P6_3/mmc, ferromagnetic in the lowest state that our search found in HSEsol, unlike the real metal) and α-rhombohedral B (space group R-3m)."]}}, {"method": "PBE0", "program": "our DFT code", "values": {"formation energy": -0.888}, "volume_above_measured_percent": -1.2, "vCPU_hours": 0.45, "longest_run": "Our DFT code, PBE0 relaxation (3 atoms, 900 k-points, 6 steps): 89 s on 16 vCPUs (AMD EPYC)", "notes_on_the_results": {"notes": ["Its formation energy is from hcp Sc (space group P6_3/mmc, ferromagnetic in the lowest state that our search found in PBE0, unlike the real metal) and α-rhombohedral B (space group R-3m)."]}}, {"method": "r²SCAN0", "program": "our DFT code", "values": {"formation energy": -0.914}, "volume_above_measured_percent": -1.0, "vCPU_hours": 0.49, "longest_run": "Our DFT code, r²SCAN0 relaxation (3 atoms, 900 k-points, 6 steps): 1.7 min on 16 vCPUs (AMD EPYC)", "notes_on_the_results": {"notes": ["Its formation energy is from hcp Sc (space group P6_3/mmc, ferromagnetic in the lowest state that our search found in r²SCAN0, unlike the real metal) and α-rhombohedral B (space group R-3m)."]}}, {"method": "r²SCANh", "program": "our DFT code", "values": {"formation energy": -0.909}, "volume_above_measured_percent": -0.6, "vCPU_hours": 0.37, "longest_run": "Our DFT code, r²SCANh relaxation (3 atoms, 900 k-points, 5 steps): 72 s on 16 vCPUs (AMD EPYC)", "notes_on_the_results": {"notes": ["Its formation energy is from hcp Sc (space group P6_3/mmc, ferromagnetic in the lowest state that our search found in r²SCANh, unlike the real metal; the moments lower it by about 75 meV per atom) and α-rhombohedral B (space group R-3m)."]}}], "the RPA": [{"method": "RPA", "program": "VASP 6.6.1", "structure_from": "r²SCAN", "uncertainty_of_the_calculation": {"formation energy": 0.03, "cohesive energy": 0.1}, "notes": ["The RPA's orbitals, r²SCAN's and not PBEsol's, were chosen here partly because they matched measured energies and volumes slightly better, in tests that may have included this crystal."], "values": {"formation energy": -0.88, "cohesive energy": 5.92}}]}, "without_a_value": [{"methods": ["r²SCAN-L in VASP"], "why": "Our set-up doesn't run it."}, {"methods": ["OFR2 in VASP"], "why": "Our set-up doesn't run it."}, {"methods": ["AFQMC on cohesion, on r²SCAN in our DFT code"], "why": "Our set-up doesn't run it: As it's set up here, AFQMC walks closed shells at one k-point, so it takes only an insulator without moments, and this crystal isn't one."}, {"methods": ["diffusion Monte Carlo on cohesion, on r²SCAN in our DFT code"], "why": "Our set-up doesn't run it: As it's set up here, diffusion Monte Carlo takes only an insulator without moments, and this crystal isn't one."}]}